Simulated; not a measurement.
{"formula": "Cs2UI2Cl4", "space_group": "I4/mmm", "property": "effective masses", "method": {"name": "r²SCAN+U without spin–orbit coupling or phonons, as the bare bands' conductivity masses, averaged over each edge's carriers at 300 K", "program": "The DFT code and BoltzTraP2 26.3.1"}, "notes": ["A carrier's mass is the harmonic mean over directions.", "The distance to the next band is the least at one k-point, among the states within 0.1 eV of the edge.", "A density-of-states mass is that of one band with both spins which would hold as many carriers.", "Spin–orbit coupling splits a degenerate valence top, and can make the holes' density-of-states mass lighter.", "The moments are held in their order, which a real crystal may have lost at 300 K. Another order, even of nearly the same energy, can halve or double a heavy mass.", "Values are capped at 50 mₑ. A heavier mass is only rough, and the interpolation's noise can make it far too light.", "These masses can depend strongly on the U, and with the same U two codes differed by a quarter in one of our tests. Real carriers in such a crystal may hop as small polarons, which are left out.", "In reality an actinide's 5f bands are much changed by spin–orbit coupling and by correlation, which are left out, so the figures for any edge that is made of them are only a rough guide.", "Coordinates of k are in the reciprocal axes of the conventional cell.", "The remaining notes are on the crystal's structure and ground state.", "The ground state's moments on uranium are the spins alone, without the orbital moments that spin–orbit coupling brings. The real moments on uranium, and their order, may be quite different, or they may vanish.", "In our tests on UO₂, CeO₂ and CeF₃, the gap in r²SCAN+U was about 1 to 3 eV too narrow (against the measured gaps in Chen and Kaltsoyannis, J. Phys. Chem. C 126, 11426, 2022; Lukens et al., Chemical Science, 2023; and Itoh et al., Journal of Luminescence, 2009).", "With spin–orbit coupling a gap in r²SCAN+U is usually too narrow, so it needn't be nearer the real one than the gap without.", "r²SCAN+U can choose the wrong magnetic order, or give one to a crystal that really has none."], "caution": "Some of these results are doubtful; see the notes after them.", "values": {"electron_mass_mₑ": "over 50", "electron_masses_by_direction_mₑ": {"in the ab plane": "over 50", "along c": "over 50"}, "electron_density_of_states_mass_mₑ": 20, "effective_density_of_conduction_states_at_300_K_per_cm3": 2.3e+21, "conduction_bottom_at": "zone-boundary point k = (0, 0, 1)", "distance_to_the_next_conduction_band_of_its_spin_eV": 0.36, "distance_to_the_conduction_bottom_of_the_other_spin_eV": 0.94, "hole_mass_mₑ": 12, "hole_masses_by_direction_mₑ": {"in the ab plane": 12, "along c": 12}, "hole_density_of_states_mass_mₑ": 6.9, "effective_density_of_valence_states_at_300_K_per_cm3": 4.6e+20, "valence_top_at": "Γ", "distance_to_the_next_valence_band_of_its_spin_eV": 0.0, "distance_to_the_valence_top_of_the_other_spin_eV": 0.51}, "structure": {"cell": {"a": 7.993, "c": 11.275}, "sites": [["Cs", "4d", 0, 0.5, 0.25], ["U", "2a", 0, 0, 0], ["I", "4e", 0, 0, 0.2714], ["Cl", "8h", 0.2308, 0.2308, 0]], "relaxed_in": "r²SCAN+U (U = 1 eV on uranium)", "starting_structure": "a calculated one from the Alexandria database"}, "ground_state": {"method": "r²SCAN+U", "program": "dft", "energy_above_hull_meV_per_atom": 8, "magnetic_order": "ferromagnetic", "kind_of_order_is_decided_in_this_method": false}, "notes_on_the_results": {"notes": ["The conduction band comes within 0.02 eV of its bottom at Γ too.", "Electrons, whose edge lies at the zone-boundary point k = (0, 0, 1): 1700 mₑ in the ab plane and 3600 along c, with a harmonic mean of 2100. Their band comes within 0.02 eV of that edge at Γ, where the gap counts as direct. Their density-of-states mass, that of one band with both spins which would hold as many carriers as all their valleys do, is 20.2 mₑ. At the edge's own wavevector, the next band of its spin lies 0.44 eV higher. Among the states within 0.1 eV of the edge, that vertical distance falls to about 0.36 eV. The other spin's edge lies about 0.94 eV higher.", "Two bands of one spin meet at the valence top, to within 5 meV.", "The gap of these bands, 1.75 eV, is well under HSE06's, 3.08, so their edges may be other states than the real ones, or have other shapes.", "The remaining notes are on the crystal's structure and ground state.", "The magnetic order is undecided, since the lowest states are too close to rank with confidence. The spins lie 8.0 Å or more apart and hardly couple, so they would be paramagnetic at all but the lowest temperatures."], "on_the_method": {"known_error": "We have no test on magnets or on bands as narrow as its electrons' and holes', whose masses depend strongly on the functional and the U, and whose real carriers often hop as small polarons."}}, "run_times": {"this_property": ["r²SCAN+U single point with band energies, 4 runs (9 atoms, 128 k-points, spin-polarised): from 11 s (bands at 22 k-points) to 74 s (bands at 320 k-points) on 16 vCPUs, summing to 2.5 min.", "BoltzTraP2, band interpolation and Boltzmann transport (9 atoms, 5 bands, 62 irreducible k-points): 4 s on 4 vCPUs (AMD EPYC).", "Together these used 40 vCPU-minutes."]}}